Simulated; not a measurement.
{"fragment": "Al(N(CH3)2)3F", "formula": "AlC6H18N3F", "face": "γ-TiAl(110)", "about": "Part of a network of reactions for the thermal atomic layer deposition of TiAl on itself. The slab was cut from the crystal at rev-vdW-DF2's lattice (a = 2.808, c = 4.064 Å), and is 8.4 Å thick, with its lowest 57% of atoms held and Al outermost. Its indices are those of the usual four-atom cell, whose a is √2 times that one. In rev-vdW-DF2 it had the lowest surface energy, by only 1 to 3%, of 8 endings of 5 low-index faces that aren't polar, each in its smallest cell, at chemical potentials midway between those of the film's equilibria with its two neighbouring solids. In rev-vdW-DF2's tests of this slab with Cl, CO and an adatom, a finer k-mesh than the energies' moved an energy of adsorption by up to 0.02 eV (1.3%), a wider cell (where the site was the same) by 0.02 eV (1.4%), and more held layers by 0.09 eV (6.0%), where the percentages are of those energies' mean size. The film is taken to be this form of the crystal, though it may grow in another, or be amorphous. The clean slab has no moment in rev-vdW-DF2, but r²SCAN+rVV10 has a magnetic state that is 5 meV an atom lower, which isn't used.", "method": "Plane-wave PAW DFT. rev-vdW-DF2 made the structures and vibrations, from starts that learned potentials proposed, and r²SCAN+rVV10, optB88-vdW and RPBE are single points on those structures. optB88-vdW is close kin to rev-vdW-DF2, so their agreement shows little, and RPBE has no dispersion, so it binds large fragments too weakly. A star marks what is adsorbed. Each fragment is alone in its cell on a clean face, where a film that grows is crowded and rough. Energies are electronic, with no zero-point energy unless they say so. The slab is Al64Ti48, with its lowest 64 atoms held, in a cell of 1.83 nm² by 27.5 Å, with a dipole correction. Its k-mesh is 2×2 shifted for structures and 2×2 shifted for energies, which are extrapolated from a Gaussian smearing of 0.2 eV. Each energy had a search for lower electronic states. rev-vdW-DF2's also tested for a magnet, and the other methods have spin only where it found one. Free molecules and solids were relaxed in rev-vdW-DF2 too, in cells and meshes of their own, and each method has one cutoff for them and the slab. Atoms count as bonded within 1.22 times the sum of their covalent radii plus 0.1 Å, and hollows of different stacking aren't told apart. Wavenumbers are with the slab held still, so by the reduced mass the stretch of a bond to one of its atoms is too low, by up to about half where that atom is much the lighter.", "search": "The learned potential PET-MAD relaxed 112 starts, which were made by docking it at random sites. It then tried 96 changes to the lowest. Another learned potential relaxed 144 more starts. DFT relaxed 4 of the proposed structures.", "known_errors": ["Against 9 binding energies of H, O and small molecules on Ru, Rh and Ir, derived from measurements, the mean absolute error was 0.33 eV (29% of the mean size) in rev-vdW-DF2, 0.49 (43%) in r²SCAN+rVV10, 0.33 (29%) in optB88-vdW and 0.29 (25%) in RPBE. In rev-vdW-DF2, all of them were too strong. RPBE's error is mostly that of NH₃ and two alkanes, which it binds too weakly or not at all. In rev-vdW-DF2, 7 differences between them of over 0.2 eV (0.61 on average) were 25% off, and 100% had the right sign. So rev-vdW-DF2 missed our pass mark (0.2 eV and 25%, with differences under 50% off and 85% right in sign). Trends between faces are barely tested. No measured case had a halogen, a precursor or a large ligand, or was on Mo or a compound.", "In all 26 whole reactions that were checked against tabulated enthalpies (of metal halides, carbonyls and RuO₄), all four methods put the way from the gaseous precursor to the film too far uphill, by a mean 1.6 to 1.9 eV a molecule (47% to 57% of the mean size). Their spread doesn't show this error, and how it's shared among the steps is unknown.", "A random 75 early fragments were searched again, about three times as hard and from another seed. In rev-vdW-DF2 that found a state over 0.1 eV lower (3% of a mean formation energy) in 6 of them, by at most 0.8 eV. The larger ones among them had had about 50 to 65 starts on PET-MAD, where later ones have 112."], "first_starts_that_became_something_else_on_PET-MAD": {"Al(N(CH3)2)3* + F*": 2}, "formation_energy_eV": {"reaction": "Al(solid) + 6 CH4(g) + 3 NH3(g) + HF(g) → Al(N(CH3)2)3F* + 8 H2(g)", "rev-vdW-DF2": 0.58, "r²SCAN+rVV10": 1.06, "optB88-vdW": 0.01, "RPBE": 4.12, "range": "4.11 eV, 285% of their mean size (1.05 eV without RPBE)", "signs": "too near zero to tell"}, "in_rev-vdW-DF2": {"bonded": "Al to 1 Al; N to 1 Al (×3)", "bonds_to_the_slab_Å": {"Al1–Al(s)": [3.08], "N6–Al(s)": [2.04], "N15–Al(s)": [2.07], "N24–Al(s)": [2.08]}, "own_bonds_Å": {"Al1–N6": 1.93, "C2–N6": 1.49, "N6–C7": 1.48, "Al1–N15": 1.97, "C11–N15": 1.49, "N15–C16": 1.5, "Al1–N24": 2.0, "C20–N24": 1.49, "N24–C25": 1.5, "Al1–F29": 1.7}, "bader_charge_e": -1.15, "bader_charges_e": {"Al1": 2.43, "C2": 0.28, "N6": -1.51, "C7": 0.27, "C11": 0.27, "N15": -1.48, "C16": 0.27, "C20": 0.27, "N24": -1.47, "C25": 0.27, "F29": -0.87}, "work_function_eV": {"clean": 4.27, "with_it": 3.85}, "largest_move_of_a_slab_atom_Å": 0.46, "poses_and_their_eV_above_it_on_the_structures_mesh": [["Al to 1 Al; N to 1 Al (×3)", 0.0], ["N to 1 Al (×2)", 0.23], ["N to 1 Al (×2); F to 1 Al", 0.25], ["N to 1 Al (×2); F to 1 Al", 0.31]], "structure_Å": "Al1 0.00 0.00 2.69; C2 -0.76 -2.77 2.82; H3 -0.44 -3.82 2.66; H4 -1.72 -2.66 2.30; H5 -0.89 -2.59 3.90; N6 0.26 -1.86 2.23; C7 1.57 -2.33 2.73; H8 1.67 -2.16 3.82; H9 1.66 -3.42 2.55; H10 2.39 -1.84 2.19; C11 -2.09 1.87 2.67; H12 -1.50 2.54 2.04; H13 -1.83 2.03 3.74; H14 -3.15 2.15 2.53; N15 -1.88 0.45 2.29; C16 -2.85 -0.32 3.12; H17 -3.84 0.15 3.03; H18 -2.96 -1.35 2.75; H19 -2.55 -0.33 4.18; C20 1.30 2.51 2.92; H21 0.45 2.99 2.41; H22 1.06 2.43 4.00; H23 2.17 3.18 2.79; N24 1.60 1.17 2.35; C25 2.78 0.69 3.13; H26 3.56 1.47 3.12; H27 2.51 0.48 4.18; H28 3.21 -0.21 2.68; F29 0.00 0.05 4.39; Al(s) 0.06 -1.80 0.20; Al(s) -2.22 0.05 0.29; Al(s) 2.09 1.29 0.34"}, "run_times": ["a search for a fragment's poses with the learned potential PET-MAD (141 atoms): 1,107 s on 16 vCPUs (AMD EPYC).", "relaxations with a learned potential, and not DFT (141 atoms): 32 s on one shared H100.", "rev-vdW-DF2 relaxation of a slab, 5 runs (112 to 141 atoms): 58 to 1,109 s each on 16 vCPUs (AMD EPYC, Intel Xeon).", "rev-vdW-DF2 single point on a slab, with a search for lower electronic states, 3 runs (112 to 141 atoms): 32 to 1,250 s each on 16 vCPUs (AMD EPYC, Intel Xeon).", "r²SCAN+rVV10 single point on a slab, with a search for lower electronic states, 2 runs (112 to 141 atoms): 96 to 211 s each on 16 vCPUs (AMD EPYC).", "optB88-vdW single point on a slab, with a search for lower electronic states, 2 runs (112 to 141 atoms): 53 to 67 s each on 16 vCPUs (AMD EPYC, Intel Xeon).", "RPBE single point on a slab, with a search for lower electronic states, 2 runs (112 to 141 atoms): 35 to 38 s each on 16 vCPUs (AMD EPYC).", "rev-vdW-DF2 force constants of an adsorbate by finite differences in the DFT code, 5 runs (141 atoms): 1,033 to 3,257 s each on 16 vCPUs (AMD EPYC, Intel Xeon)."]}